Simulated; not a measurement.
{"formula": "LuBiO4", "space_group": "C2/c", "property": "relaxed structure and formation energy", "method": {"name": "r²SCAN", "program": "dft", "known_error": "On oxides and halides in our tests, it missed measured formation enthalpies by 0.07 eV per atom and volumes by 1% on average. Its competing phases and elements may have used one too. Put on one zero, their energies agreed within 0.13 meV per atom in nine of ten, but about one magnetic run in fifty ended in another state."}, "notes": ["The values with spin–orbit coupling rest on a further run, with no atom moved. All the others leave it out. In our tests on four compounds of Pb, formation energies lay 0.12 eV per atom below measured enthalpies on average without the coupling, and 0.03 below with it.", "The hull is built from a list of measured and predicted phases of these elements, in the same method. Most of those were relaxed by a learned potential and then loosely by DFT, which in a few left the potential's cell as it was.", "Without spin–orbit coupling, which lowers free atoms of Tl, Pb, Bi and Po, the cohesive energy is too high.", "A label such as O1 counts that element's sites, in the structure's order.", "The formation energy is relative to hcp Lu (ferromagnetic in r²SCAN, unlike the real metal; the moments lower that metal by about 25 meV per Lu atom), rhombohedral Bi and O₂ molecules."], "structure": {"cell": {"a": 7.169, "b": 10.979, "c": 5.201, "beta": 131.8}, "sites": [["Lu", "4e", 0, 0.134, 0.25], ["Bi", "4e", 0, 0.6065, 0.25], ["O", "8f", 0.1824, 0.2807, 0.672], ["O", "8f", 0.248, 0.0279, 0.761]], "relaxed_in": "r²SCAN", "before_relaxation": {"source": "a calculated one from the Open Quantum Materials Database", "space_group": "C2/c", "cell": {"a": 7.143, "b": 10.931, "c": 5.201, "beta": 131.67}, "sites": [["Lu", "4e", 0, 0.1346, 0.25], ["Bi", "4e", 0, 0.6065, 0.25], ["O", "8f", 0.1848, 0.2779, 0.6741], ["O", "8f", 0.2467, 0.027, 0.7528]]}}, "values": {"formation_energy_eV_per_atom": -2.176, "energy_above_hull_meV_per_atom": 0, "cohesive_energy_eV_per_atom": 5.17, "band_gap_eV": 0.99, "gap_is_direct": false, "least_direct_gap_eV": 1.06, "density_g_per_cm3": 9.75, "volume_Å3_per_atom": 12.72, "magnetic_order": "none", "formation_energy_with_spin_orbit_eV_per_atom": -2.099, "band_gap_with_spin_orbit_eV": 0.99, "least_direct_gap_with_spin_orbit_eV": 1.04, "dimensions_of_bonding": 3, "is_polar": false, "nearest_neighbours_Å": {"Bi–O": 2.03, "Lu–O": 2.23}, "neighbours": {"Lu": "8 O (2 at 2.23, 4 at 2.30 and 2 at 2.49 Å)", "Bi": "6 O (2 at 2.03, 2 at 2.09 and 2 at 2.36 Å) [2 more O at 2.96 Å]", "O1": "1 Bi at 2.03 Å and 2 Lu at 2.23 and 2.30 Å", "O2": "2 Bi at 2.09 and 2.36 Å and 2 Lu at 2.30 and 2.49 Å"}, "shortest_distances_of_other_pairs_Å": {"Bi–Bi": 3.5, "Lu–Bi": 3.6, "Lu–Lu": 3.7}, "lowest_mixture_of_other_formulas": [{"formula": "BiO2", "space_group": "C2/c", "share_of_atoms": 0.5, "formation_energy_eV_per_atom": -1.1, "structure_is_from": "the Materials Project"}, {"formula": "Lu2O3", "space_group": "Ia-3", "share_of_atoms": 0.417, "formation_energy_eV_per_atom": -3.86, "structure_is_from": "the Materials Project"}, {"formula": "O2", "space_group": "C2/m", "share_of_atoms": 0.083, "formation_energy_eV_per_atom": -0.028, "structure_is_from": "the Materials Project"}], "energy_above_that_mixture_meV_per_atom": -15}, "notes_on_the_results": {"notes": ["DFT reaches this structure both by itself and after a learned potential has taken the relaxation's first steps. No distortion of lower symmetry was looked for, except any that an order of spins or orbitals brings, so the crystal may be unstable against one.", "Through its 8 O, Lu shares edges with 4 Lu and 4 Bi, and corners with 4 Bi. Through its 6 O, Bi shares edges with 4 Lu and 2 Bi, and corners with 4 Lu.", "Another structure of this formula, one built by analogy with a form of LuNbO₄, in space group P2/c, lies 4 meV per atom below the crystal, which counts as a tie, and has nearly the same volume.", "No moments survive from a start with parallel spins.", "The band gap is indirect, from the zone-boundary point k = (0, 1, 0) to Γ. The least direct gap lies at Γ. Here k is in the reciprocal axes of the conventional cell.", "Spin–orbit coupling changes the gap by at most a third, and on average narrows the direct gaps by under a third of the least one, so the bands are taken not to be inverted by it.", "At its size, the gap in r²SCAN is typically 20 to 40% too narrow, by our tests, and can be under half the real one."]}, "run_times": {"relaxation_and_ground_state": ["The learned potential PET-MAD, first guess at the structure, which DFT may not use (12 atoms): 20 s on 4 vCPUs (AMD EPYC).", "r²SCAN single point, 4 runs (12 atoms): from 7 s (75 k-points) to 16 s (245 k-points) on 4 vCPUs (AMD EPYC), summing to 50 s.", "r²SCAN relaxation, 2 runs (12 atoms, 75 k-points): 14 s (5 steps) and 17 s (7 steps) on 4 vCPUs (AMD EPYC).", "r²SCAN single point with band energies (12 atoms, 144 k-points, bands at 223 k-points): 10 s on 16 vCPUs (AMD EPYC).", "r²SCAN single point with band energies (12 atoms, 144 k-points, bands at 10 k-points): 22 s on 4 vCPUs (AMD EPYC).", "r²SCAN+SOC single point with band energies, 2 runs (12 atoms, 75 k-points): 14 s (bands at 12 k-points) and 14 s (with a search for the band edges over many further k-points) on 16 vCPUs (AMD EPYC).", "Together these used 18 vCPU-minutes."]}}